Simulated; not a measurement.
{"formula": "Sc4AgGa3", "space_group": "P4/mmm", "property": "Bader charges", "method": {"name": "r²SCAN, with Bader's analysis of the density", "program": "our DFT code", "known_error": "In our tests on over 100 crystals, our DFT code's and VASP's mean charges of an element differed by 0.01 e in the median, and by about 0.3 e at most, in perchlorates, where our DFT code's match a calculation with all the electrons."}, "notes": ["A Bader charge is not an oxidation state: in a salt it's usually smaller, and in an alloy it also counts how the atoms share the space.", "Our own script averages the atoms' charges, and gives any maximum of the density on a bond between two like atoms of a non-metal or metalloid to those atoms.", "Electrons between the atoms, as in an electride, count as an atom's unless the density has a maximum there."], "structure": {"cell": {"a": 4.735, "c": 6.786}, "sites": [["Sc", "4i", 0, 0.5, 0.2532], ["Ag", "1a", 0, 0, 0], ["Ga", "1b", 0, 0, 0.5], ["Ga", "1c", 0.5, 0.5, 0], ["Ga", "1d", 0.5, 0.5, 0.5]], "relaxed_in": "r²SCAN", "starting_structure": "a calculated one from the Alexandria database"}, "values": {"mean_charges_e": {"Sc": 1.44, "Ag": -1.34, "Ga": -1.47}, "mean_basin_volumes_Å3": {"Sc": 12.2, "Ag": 25.6, "Ga": 25.9}}, "ground_state": {"method": "r²SCAN", "program": "our DFT code", "energy_above_hull_meV_per_atom": 28, "magnetic_order": "none"}, "run_times": {"this_property": ["Our DFT code, r²SCAN single point with Bader charges (8 atoms, 576 k-points): 19 s on 4 vCPUs (AMD EPYC)."]}}